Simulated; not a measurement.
{"material": "amorphous SiO₂/largely crystalline HfO₂ with an oxide layer of 50% Dy and 50% V", "family": "dipole layers between amorphous silica and largely crystalline hafnia", "design": {"dopant": "Dy", "codopant": "V", "share": 50}, "added_cations_1e14_per_cm2": {"Dy": 3.63, "V": 3.63}, "method": "Learned potentials made this structure. NEP89 quenched the two films, and PET-MAD relaxed them, and then, with every mass set to 25 u, melted the middle of the stack at 5000 K, held it at 3200 K for 4.5 ps, cooled it to 1400 K in 9 ps and then to 100 K, and relaxed it. r²SCAN in our DFT code at 500 eV (PAW, Γ point, dipole correction) then relaxed it for up to 12 steps, towards 0.12 eV/Å. Atoms tagged 0 stayed where the potentials put them, and those tagged 2 moved as one body. The undoped stacks' and crystalline oxides' values were calculated beforehand in our DFT code, with the same PAW files. A threshold shift is the vacuum step of a blank, which is the same stack with a layer of HfO₂, less this stack's. The learned potential is poor for open 4f shells, so it melted Y in place of Dy, and only the DFT relaxation tells the two apart. There Dy is trivalent, with its 4f electrons held in the core, so their levels are left out of the gap.", "check_against_measurements": "This method missed its check: for six elements, differences between mean shifts were 0.32 V off, where 0.25 was allowed and predicting no change gives 0.44. That supports a large change's direction, and not its size. The other quantities are unchecked. Measured with Dy alone, in other stacks: about −0.25 V from a 1 nm cap, of which an unknown share reached the interface (Van Elshocht et al., Journal of Vacuum Science and Technology B 27, 209, 2009). No measured shift was compared for V.", "limits": "There is no silicon channel, gate metal or fixed charge, and the layer was put at the interface by hand. The potentials have no explicit long-range electrostatics. PET-MAD's energies favour large dipoles more than r²SCAN's do, so it probably exaggerates differences between layers. The slab's free faces can set its gap. The melt's height is fixed by an assumed volume for each oxide, which the added thickness mostly repeats.", "note": "This is one small glass. Its step scatters from glass to glass by 0.6 to 1.2 V, depending on the layer, so only the mean of many is a prediction. A state's shares are as our DFT code divides it among the atoms, and another division would give other shares.", "caution": "Some of these results are doubtful; see the notes after them.", "zero_of_the_shifts": "The blank only adds HfO₂ to HfO₂, which should shift nothing, yet its vacuum step lies 0.26 ± 0.05 V from that of the stack with no layer, for an unknown cause. So the zero of these shifts is unsure by about that much, and those from the blank were mostly more negative than the measured ones.", "threshold_shift_of_all_cells_V": {"mean": -0.297, "standard_error": 0.083, "cells": 126, "mean_from_the_stack_with_no_layer": -0.037}, "r2SCAN": {"vacuum_step_hafnia_less_silica_eV": -1.135, "slab_gap_eV": 2.054, "highest_filled_state_shares": {"O": 0.95, "Si": 0.0, "Hf": 0.05, "V": 0.0, "Dy": 0.0}, "lowest_empty_state_shares": {"O": 0.23, "Si": 0.0, "Hf": 0.03, "V": 0.73, "Dy": 0.01}, "threshold_shift_V": -0.868, "largest_force_left_eV_per_angstrom": 0.111, "dopants": {"Dy": {"effective_coordination_number": 5.92, "oxygen_bond_angstrom": 2.286, "share_of_its_oxygens_on_Si": 0.3, "share_of_its_oxygens_on_Hf": 0.75}, "V": {"effective_coordination_number": 4.15, "oxygen_bond_angstrom": 1.745, "share_of_its_oxygens_on_Si": 0.18, "share_of_its_oxygens_on_Hf": 0.59}}, "Si_O_Si_bridges": 44, "oxygens_on_one_Si": 9, "O_O_bonds": 0}, "structure_from_the_learned_potentials": {"cell_angstrom": [10.5, 10.5, 30.0], "elements": "O O Si O Si Si Si O O O O Si O O O O O O O Si O Si O Si O Si Si O O Si O Si O O O O O Si O O Si O Si Si O O Si O O O O Si Si O O O Si O Si O O O O O O O O Si O Si Si O Hf O O Hf O Hf O O Hf O Hf O O O O O Hf Hf O O Hf O O O O Hf O O Hf O O O O O O O Hf Hf O O O O Hf O Hf O Hf Hf O O Hf Hf Hf O O Hf O O Hf O Hf O O O O Hf O Hf O O O O O O O V O O O O V Dy O O Dy O O V O Dy O Dy O O V O", "tags": "011100011011011010010101011011011011110001000101111110110001100010011101221111111222212112211211212112111122122121222221122211212222211122112121111111111111111111111111", "positions_angstrom": [[1.367, 3.552, 9.134], [3.88, 5.606, 15.099], [6.84, 4.968, 9.63], [5.145, 4.54, 12.656], [2.68, 0.043, 7.339], [1.785, 3.06, 7.638], [7.221, 2.867, 6.023], [7.132, 0.827, 14.092], [8.814, 8.801, 10.95], [1.906, 1.447, 7.571], [7.6, 0.586, 11.428], [4.642, 8.513, 12.245], [5.672, 4.278, 8.726], [7.001, 9.293, 18.824], [5.245, 7.109, 12.87], [3.459, 10.0, 8.685], [1.647, 4.371, 11.667], [0.466, 3.497, 6.713], [2.461, 7.602, 8.665], [0.641, 4.011, 12.882], [6.526, 1.433, 5.622], [1.806, 9.231, 13.248], [8.234, 2.994, 7.375], [7.406, 9.628, 10.715], [9.153, 5.465, 6.645], [5.967, 5.875, 12.236], [1.017, 1.21, 12.058], [6.089, 9.77, 6.856], [10.304, 0.376, 11.42], [7.057, 1.524, 12.599], [8.081, 5.749, 8.964], [10.359, 9.318, 10.954], [1.854, 1.811, 10.838], [5.876, 3.805, 6.236], [9.738, 4.667, 12.406], [0.726, 8.602, 12.153], [6.062, 5.99, 10.634], [2.165, 3.344, 10.528], [10.291, 7.312, 7.958], [7.688, 7.738, 7.433], [4.943, 3.433, 7.547], [1.205, 9.428, 14.761], [8.811, 6.591, 7.766], [9.366, 3.856, 6.493], [3.839, 0.305, 6.191], [3.78, 8.419, 10.821], [5.399, 0.698, 6.588], [3.795, 3.393, 10.702], [0.233, 1.195, 16.202], [5.563, 1.961, 12.128], [3.183, 8.444, 13.167], [0.288, 4.6, 15.698], [8.223, 4.224, 12.17], [5.242, 8.067, 8.646], [7.618, 3.979, 10.685], [3.691, 3.273, 16.108], [3.756, 8.474, 9.217], [8.5, 3.417, 5.103], [6.584, 8.789, 8.023], [0.458, 2.41, 12.985], [0.975, 3.899, 17.022], [1.533, 9.385, 7.043], [3.312, 3.668, 7.336], [7.314, 9.8, 9.072], [9.936, 9.094, 16.579], [0.505, 9.265, 9.435], [5.182, 1.82, 7.778], [0.635, 10.089, 16.137], [7.949, 2.832, 12.913], [4.477, 3.139, 12.156], [1.046, 8.33, 8.221], [2.061, 0.283, 12.834], [8.264, 9.612, 23.362], [4.766, 0.547, 24.889], [3.443, 7.958, 16.318], [1.197, 5.037, 19.203], [1.519, 9.178, 21.325], [4.973, 5.457, 19.72], [10.089, 9.062, 19.169], [7.929, 1.344, 17.726], [10.1, 2.583, 20.826], [10.011, 5.48, 23.081], [1.259, 4.361, 23.366], [3.014, 0.224, 23.078], [3.012, 5.471, 23.071], [9.907, 6.166, 19.416], [10.014, 0.229, 23.07], [8.271, 4.125, 21.111], [6.893, 8.233, 17.052], [6.514, 6.947, 24.463], [1.262, 0.546, 24.891], [6.12, 8.936, 11.363], [8.555, 10.417, 19.417], [1.259, 2.988, 24.84], [6.055, 3.82, 15.271], [10.291, 1.176, 19.01], [4.759, 2.989, 24.844], [10.234, 7.439, 17.742], [3.011, 2.945, 22.884], [8.019, 9.453, 21.159], [6.479, 2.676, 20.881], [8.261, 5.8, 24.897], [1.831, 10.163, 17.298], [2.053, 6.473, 20.573], [2.721, 3.563, 19.16], [1.1, 4.025, 21.15], [10.012, 8.202, 22.884], [6.513, 8.201, 22.88], [6.339, 8.354, 20.747], [10.013, 6.95, 24.468], [4.763, 5.798, 24.886], [4.523, 7.045, 20.854], [10.014, 2.953, 22.883], [5.222, 7.751, 18.044], [3.014, 6.944, 24.459], [3.013, 8.197, 22.875], [10.014, 1.696, 24.464], [6.515, 0.228, 23.072], [6.514, 1.694, 24.468], [3.031, 2.386, 20.785], [6.246, 3.807, 19.183], [8.264, 0.546, 24.89], [1.263, 9.611, 23.362], [3.013, 1.694, 24.468], [8.257, 5.088, 19.267], [4.705, 4.166, 21.23], [8.262, 8.241, 24.836], [1.262, 10.238, 19.663], [4.762, 8.239, 24.833], [8.265, 2.988, 24.838], [4.762, 4.356, 23.365], [6.514, 5.476, 23.074], [8.263, 4.363, 23.368], [6.06, 6.638, 15.988], [2.84, 0.908, 19.294], [6.795, 6.361, 19.959], [1.265, 8.24, 24.834], [4.764, 9.61, 23.362], [8.193, 1.566, 20.612], [9.523, 2.49, 17.309], [1.265, 5.799, 24.892], [8.018, 4.098, 17.44], [6.508, 2.949, 22.887], [1.201, 1.358, 21.112], [5.204, 9.602, 13.492], [2.785, 8.669, 19.361], [8.23, 6.82, 17.542], [2.857, 7.892, 20.905], [1.139, 4.607, 14.308], [3.569, 2.962, 13.502], [4.889, 1.628, 20.73], [4.485, 1.279, 17.375], [6.411, 9.812, 14.63], [4.003, 9.697, 17.796], [4.1, 5.479, 17.893], [5.78, 9.858, 16.239], [6.099, 2.598, 17.228], [9.48, 3.618, 15.471], [9.964, 3.654, 19.065], [4.362, 3.999, 14.807], [7.435, 5.493, 12.916], [7.914, 5.349, 15.621], [1.447, 6.536, 17.929], [2.421, 2.066, 17.432], [7.502, 8.574, 14.929], [10.103, 6.046, 15.984], [4.36, 6.634, 16.592], [4.828, 9.454, 21.234]]}, "structure_after_r2SCAN": {"cell_angstrom": [10.5, 10.5, 30.0], "elements": "O O Si O Si Si Si O O O O Si O O O O O O O Si O Si O Si O Si Si O O Si O Si O O O O O Si O O Si O Si Si O O Si O O O O Si Si O O O Si O Si O O O O O O O O Si O Si Si O Hf O O Hf O Hf O O Hf O Hf O O O O O Hf Hf O O Hf O O O O Hf O O Hf O O O O O O O Hf Hf O O O O Hf O Hf O Hf Hf O O Hf Hf Hf O O Hf O O Hf O Hf O O O O Hf O Hf O O O O O O O V O O O O V Dy O O Dy O O V O Dy O Dy O O V O", "tags": "011100011011011010010101011011011011110001000101111110110001100010011101221111111222212112211211212112111122122121222221122211212222211122112121111111111111111111111111", "positions_angstrom": [[1.367, 3.552, 9.134], [3.499, 5.195, 14.833], [6.853, 4.942, 9.619], [4.977, 4.399, 12.481], [2.68, 0.043, 7.339], [1.785, 3.06, 7.638], [7.221, 2.867, 6.023], [6.848, 0.788, 14.173], [8.766, 8.591, 10.842], [1.906, 1.447, 7.571], [7.56, 0.304, 11.596], [4.568, 8.357, 12.2], [5.672, 4.278, 8.726], [6.395, 8.755, 18.64], [5.184, 6.977, 12.869], [3.459, 10.0, 8.685], [1.59, 4.161, 11.727], [0.466, 3.497, 6.713], [2.461, 7.602, 8.665], [0.519, 3.782, 12.88], [6.526, 1.433, 5.622], [1.707, 8.985, 13.154], [8.234, 2.994, 7.375], [7.364, 9.449, 10.708], [9.153, 5.465, 6.645], [5.864, 5.724, 12.216], [0.918, 1.005, 12.024], [6.089, 9.77, 6.856], [10.181, 0.17, 11.452], [6.961, 1.361, 12.619], [8.081, 5.749, 8.964], [10.29, 9.15, 10.905], [1.678, 1.664, 10.78], [5.876, 3.805, 6.236], [9.655, 4.498, 12.38], [0.682, 8.36, 12.018], [6.082, 5.936, 10.641], [2.076, 3.187, 10.523], [10.291, 7.312, 7.958], [7.688, 7.738, 7.433], [4.943, 3.433, 7.547], [0.943, 9.139, 14.592], [8.811, 6.591, 7.766], [9.366, 3.856, 6.493], [3.839, 0.305, 6.191], [3.7, 8.388, 10.807], [5.399, 0.698, 6.588], [3.704, 3.18, 10.553], [-0.208, 0.722, 16.077], [5.564, 1.837, 11.953], [3.103, 8.227, 13.156], [-0.11, 4.14, 15.666], [8.141, 4.06, 12.142], [5.242, 8.067, 8.646], [7.604, 3.894, 10.63], [3.332, 2.793, 15.934], [3.756, 8.474, 9.217], [8.5, 3.417, 5.103], [6.584, 8.789, 8.023], [0.34, 2.183, 12.96], [0.557, 3.457, 17.006], [1.533, 9.385, 7.043], [3.312, 3.668, 7.336], [7.314, 9.8, 9.072], [9.61, 8.56, 16.352], [0.505, 9.265, 9.435], [5.182, 1.82, 7.778], [0.248, 9.631, 15.97], [7.889, 2.652, 12.858], [4.434, 2.963, 11.978], [1.046, 8.33, 8.221], [1.968, 0.053, 12.767], [7.633, 8.901, 23.176], [4.135, -0.164, 24.703], [2.874, 7.503, 16.122], [0.599, 4.508, 19.068], [0.94, 8.569, 21.118], [4.228, 4.653, 19.46], [9.534, 8.504, 18.995], [7.414, 0.779, 17.485], [9.51, 1.934, 20.64], [9.38, 4.769, 22.894], [0.629, 3.65, 23.18], [2.383, -0.487, 22.891], [2.381, 4.76, 22.885], [9.285, 5.574, 19.209], [9.383, -0.482, 22.883], [7.636, 3.47, 20.927], [6.417, 7.825, 16.765], [5.883, 6.236, 24.276], [0.631, -0.165, 24.704], [6.088, 8.694, 11.283], [7.959, 9.766, 19.318], [0.628, 2.277, 24.654], [5.681, 3.434, 15.098], [9.682, 0.58, 18.885], [4.128, 2.278, 24.658], [9.72, 6.932, 17.575], [2.381, 2.234, 22.698], [7.391, 8.724, 20.974], [5.84, 1.988, 20.691], [7.63, 5.088, 24.71], [1.383, 9.715, 17.167], [1.486, 5.927, 20.399], [2.403, 3.228, 19.064], [0.528, 3.371, 20.955], [9.382, 7.492, 22.697], [5.882, 7.49, 22.693], [5.702, 7.61, 20.515], [9.383, 6.239, 24.282], [4.132, 5.087, 24.699], [3.929, 6.303, 20.559], [9.383, 2.242, 22.696], [4.724, 7.323, 17.718], [2.383, 6.233, 24.273], [2.382, 7.486, 22.689], [9.384, 0.985, 24.278], [5.884, -0.483, 22.886], [5.883, 0.983, 24.281], [2.47, 1.838, 20.632], [5.606, 3.101, 18.963], [7.633, -0.165, 24.704], [0.632, 8.9, 23.175], [2.382, 0.983, 24.282], [7.647, 4.468, 19.135], [4.125, 3.437, 21.079], [7.632, 7.53, 24.65], [0.72, 9.704, 19.485], [4.131, 7.528, 24.647], [7.634, 2.277, 24.652], [4.132, 3.645, 23.179], [5.883, 4.765, 22.888], [7.632, 3.652, 23.182], [5.631, 6.304, 15.673], [2.227, 0.487, 19.113], [6.116, 5.68, 19.652], [0.634, 7.529, 24.648], [4.134, 8.899, 23.175], [7.582, 0.912, 20.469], [9.003, 1.92, 17.167], [0.634, 5.088, 24.705], [7.468, 3.566, 17.284], [5.877, 2.238, 22.701], [0.621, 0.745, 20.966], [5.033, 9.617, 13.256], [2.239, 8.16, 19.168], [7.71, 6.413, 17.284], [2.332, 7.344, 20.706], [0.891, 4.245, 14.384], [3.449, 2.642, 13.242], [4.265, 0.915, 20.646], [3.988, 0.791, 17.312], [6.129, 9.7, 14.531], [3.5, 9.21, 17.651], [3.629, 5.044, 17.561], [5.318, 9.555, 16.033], [5.63, 2.037, 16.944], [9.11, 3.15, 15.401], [9.396, 3.053, 18.909], [4.003, 3.598, 14.662], [7.289, 5.25, 12.95], [7.476, 4.896, 15.524], [0.914, 6.033, 17.856], [1.992, 1.632, 17.26], [7.177, 8.428, 14.77], [9.649, 5.563, 15.882], [3.905, 6.255, 16.351], [4.126, 8.658, 21.021]]}, "notes_on_the_results": {"known_limit": "Where our DFT code holds a lanthanide's 4f shell in the core, it uses pslibrary's PAW files with an added f projector. That projector was set by agreement with VASP, so a repeat in VASP isn't wholly independent. "}, "run_times": ["melt and quench of 2 cells with the learned potential PET-MAD, 64 runs (168 atoms): 2,543 to 5,725 s each on 4 vCPUs (AMD EPYC, Intel Xeon).", "r²SCAN relaxation in our DFT code, 128 runs (168 atoms): 115 to 1,198 s each on 16 vCPUs (AMD EPYC, Intel Xeon).", "HSE06 single point in our DFT code, 4 runs (168 atoms): 693 to 1,513 s each on 16 vCPUs (AMD EPYC, Intel Xeon)."]}